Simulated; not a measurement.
{"formula": "Zr2CoNi", "space_group": "P-1", "property": "electric field gradients and quadrupole couplings", "method": {"name": "r²SCAN", "program": "our DFT code", "known_error": "In our tests on 74 crystals, none a known magnet or with a U, 83 quadrupole couplings lay typically 10% from the measured ones, but small ones can be far off, and in four salts with nearly degenerate d orbitals Fe's Mössbauer splittings were mostly 1.6 to 3 times too large."}, "notes": ["The gradients are for atoms at rest. Vzz is the tensor's principal value of largest size. A coupling is the size of eQVzz/h, for the isotope's tabulated quadrupole moment Q (Stone, IAEA, INDC(NDS)-0833, 2021). A site's number counts its element's sites in the structure's order.", "The gradient at Ni is less sure than the known error says. In our repeats of gradients over 0.3 × 10²¹ V/m² that passed our other checks, our DFT code's and VASP's sizes differed by over a quarter at 17 of 48 sites of Ni and 12 of 44 of Ir, against 4% of all others.", "The gradients are those of the magnetic state, whose order, uneven filling of the orbitals or slight distortion can give a site a gradient or an asymmetry that the structure's symmetry forbids. Where it makes a site's atoms differ, the largest is given. An NQR line leaves out the hyperfine field of that order, which would split it.", "The remaining notes are on the crystal's structure and ground state.", "r²SCAN puts the magnetic metals Cr, Fe and Co too low in energy beside many of their compounds, so one that has been made can seem unstable, most of all where that element is among its competing phases."], "caution": "Some of these results are doubtful; see the notes after them.", "values": {"sites": {"Zr1": {"Vzz_1e21_V_per_m2": 2.03, "asymmetry": 0.13, "isotope": "91Zr", "quadrupole_coupling_size_MHz": 8.64, "highest_NQR_line_MHz": 2.58}, "Zr2": {"Vzz_1e21_V_per_m2": 6.17, "asymmetry": 0.75, "isotope": "91Zr", "quadrupole_coupling_size_MHz": 26.3, "highest_NQR_line_MHz": 7.24}, "Co": {"Vzz_1e21_V_per_m2": 3.92, "asymmetry": 0.07, "Vzz_axis": "towards a neighbouring Zr", "isotope": "59Co", "quadrupole_coupling_size_MHz": 39.8, "highest_NQR_line_MHz": 8.52}, "Ni": {"Vzz_1e21_V_per_m2": 3.28, "asymmetry": 0.62, "isotope": "61Ni", "quadrupole_coupling_size_MHz": 12.9, "highest_NQR_line_MHz": 6.82}}}, "structure": {"cell": {"a": 4.992, "b": 5.148, "c": 5.294, "alpha": 79.19, "beta": 75.91, "gamma": 84.65}, "sites": [["Zr", "2i", 0.1704, 0.2261, 0.0312], ["Zr", "2i", 0.2641, 0.6696, 0.3898], ["Co", "2i", 0.3666, 0.7139, 0.8666], ["Ni", "2i", 0.2556, 0.1196, 0.544]], "relaxed_in": "r²SCAN", "starting_structure": "a calculated one from the Alexandria database"}, "ground_state": {"method": "r²SCAN", "program": "our DFT code", "energy_above_hull_meV_per_atom": 103, "magnetic_order": "antiferromagnetic", "kind_of_order_is_decided_in_this_method": false}, "notes_on_the_results": {"notes": ["By Löwdin's projections, Co's d orbitals hold 7.90 electrons, and dxy + dx²−y² − (dxz + dyz)/2 − dz² is −0.03, with z along the axis of Vzz. These counts move charge from anions to cations, so they compare only between sites with like neighbours, and to about 0.03 electron. A positive imbalance makes Vzz more positive, but uneven p orbitals, which aren't counted, often outweigh it.", "At Zr1, Zr2 and Ni, a coarser mesh of k-points may change the gradient by up to a quarter, or by 0.04 × 10²¹ V/m² where it is small.", "The remaining notes are on the crystal's structure and ground state.", "Another structure of this formula, one from the Materials Project in space group Amm2, lies 56 meV per atom below the crystal.", "The magnetic order is undecided, since the lowest states are too close to rank with confidence. DFT often gives a metal weak moments that the real one lacks, so this one's may not be real."]}, "run_times": {"this_property": ["Our DFT code, r²SCAN single point with electric field gradients, 2 runs (16 atoms, spin-polarised): 3.5 min (378 k-points) and 5.8 min (800 k-points) on 16 vCPUs (Intel Xeon).", "Our DFT code, r²SCAN single point (16 atoms, 384 k-points, spin-polarised): 3.2 min on 16 vCPUs (Intel Xeon).", "Together these used 3.3 vCPU-hours."]}}